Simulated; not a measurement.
{"formula": "Cu3PdBr8", "space_group": "C2/m", "property": "band gap", "method": {"name": "HSE06, without phonons or spin–orbit coupling", "program": "dft", "known_error": "In our tests on 44 magnetic insulators of 3d metals, HSE06 missed the measured gap, mostly an edge of absorption, by 0.7 eV on average, and was usually too wide."}, "notes": ["Whether the gap is direct is judged in the zone of the magnetic cell, which is twice as large as the crystal's primitive cell and folds its bands.", "The remaining notes are on the crystal's structure and ground state.", "r²SCAN binds monovalent Cu in halides too weakly against divalent Cu and the metal, by 0.3 to 0.5 eV for each Cu atom in our tests against measurement. So it makes the real CuCl, CuBr and CuI unstable, and halides with less Cu too stable.", "r²SCAN+rVV10 can choose the wrong magnetic order, or give one to a crystal that really has none."], "caution": "The crystal's structure or ground state is in some doubt; see the notes after the results.", "values": {"band_gap_eV": 1.86, "gap_type": "indirect", "least_direct_gap_eV": 1.91, "sizes_of_the_largest_moments_within_atomic_spheres_μB": {"Cu": 0.57, "Br": 0.15}}, "structure": {"cell": {"a": 14.541, "b": 6.99, "c": 7.082, "beta": 121}, "sites": [["Cu", "2a", 0, 0, 0], ["Cu", "4e", 0.25, 0.25, 0], ["Pd", "2b", 0, 0.5, 0], ["Br", "4i", 0.2322, 0, 0.7482], ["Br", "4i", 0.2537, 0, 0.2411], ["Br", "8j", -0.004, 0.2481, 0.7577]], "relaxed_in": "r²SCAN+rVV10", "starting_structure": "a calculated one from the Alexandria database"}, "ground_state": {"method": "r²SCAN+rVV10", "program": "dft", "energy_above_hull_meV_per_atom": 9, "band_gap_eV": 0.43, "magnetic_order": "antiferromagnetic"}, "notes_on_the_results": {"notes": ["The remaining notes are on the crystal's structure and ground state.", "A non-collinear magnetic order, of which none was calculated, is likely to be lower.", "In its magnetic order, a distortion shifts atoms by up to 0.02 Å, which is averaged out in the structure that is given."]}, "run_times": {"this_property": ["HSE06 single point with band energies (24 atoms, 18 k-points, bands at 9 k-points, spin-polarised): 2.5 min on 32 vCPUs (Intel Xeon)."]}}